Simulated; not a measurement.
{"formula": "ZrZnAl", "space_group": "P-6m2", "property": "optical response and colour of a metal", "method": {"name": "r²SCAN", "program": "dft", "known_error": "In our tests on 21 metals, its reflectance near 633 nm missed the measured one by 4 percentage points in the median, but by 19 to 28 in copper, TiN and AuAl₂, and in an earlier test by 38 in VN."}, "notes": ["The spectrum is that of independent particles, without local fields or spin–orbit coupling. The free electrons' damping isn't calculated, but taken as 0.1 eV. The transitions between bands are smeared by 0.1 eV, and their lifetimes, which would smooth peaks and dips, are left out.", "A reflectance is a flat surface's at normal incidence, and the colour is that of its mirror reflection in daylight. They and ε are means over polarisations. The film is free-standing and has that mean ε, and the sunlight is AM1.5G. The sphere is far smaller than the wavelength, and a value for a range is a mean over photon energy. The dip is the lowest clear local minimum from 390 to 750 nm, and its place is only rough.", "The lowest plasmon is taken as the first energy at which ε₁ rises through zero with an ε₂ under 2, or under 5 if that zero is sharp. The strongest peak of energy loss can lie far higher. Over 8 eV ε₁ often grazes zero, so the plasmon can be many eV wide, and another zero could have counted. Its energy hasn't been tested against measurement."], "structure": {"cell": {"a": 4.32, "c": 3.232}, "sites": [["Zr", "1a", 0, 0, 0], ["Zn", "1d", "1/3", "2/3", 0.5], ["Al", "1f", "2/3", "1/3", 0.5]], "relaxed_in": "r²SCAN", "starting_structure": "a calculated one from the Alexandria database"}, "values": {"unscreened_plasma_energy_of_free_electrons_eV": 3.91, "least_unscreened_plasma_energy_over_polarisations_eV": 2.79, "polarisation_of_plasmon_and_onset": "along c", "lowest_plasmon_eV": 15.86, "interband_onset_eV": null, "reflectance_percent": {"450 nm": 42, "550 nm": 47, "633 nm": 50, "650 nm": 51}, "permittivity_at_633_nm": {"ε1": 3.9, "ε2": 19}, "dip_in_reflectance": {"wavelength_nm": 420, "reflectance_percent": 41}, "interband_ε2": {"0.5 eV": 19, "0.75 eV": 20, "1 eV": 23, "1.25 eV": 23, "1.5 eV": 20, "2 eV": 18, "3 eV": 13, "5 eV": 12}, "colour_CIELAB": {"L*": 74, "a*": 1, "b*": 6, "C*": 6}, "sunlight_absorbed_by_an_opaque_piece_percent": 49, "daylight_through_a_10_nm_film_percent": 28, "width_of_hyperbolic_range_eV": 0.0, "absorption_of_a_small_sphere_in_water_um2_per_um3": {"400 to 700 nm": 13, "700 to 1350 nm": 5.3}, "mean_interband_ε2_from_800_to_2500_nm": 21}, "ground_state": {"method": "r²SCAN", "program": "dft", "energy_above_hull_meV_per_atom": 11, "magnetic_order": "none"}, "notes_on_the_results": {"notes": ["The free electrons' plasma energy is 3.91 eV (2.8 across c and 5.5 along c). The plasmon is given for light polarised along c, where the crystal conducts best. That polarisation's ε₁ first rises through zero at 1.19 eV, but with an ε₂ of 23 that is too damped to count as a plasmon. The lowest zero that is sharp, or has little loss, is the plasmon at 15.86 eV.", "Up to 8 eV, the mean ε₂ of the transitions between bands has local peaks of 23 at 1.1 eV and 18 at 4.3 eV. For light polarised along c, the ε₂ of the transitions between bands is already over 1 at 0.3 eV, the lowest energy that is looked at, so no onset is given. A clear window, in which it stays under 1 just above the plasmon, is looked for only where the plasmon lies under 5 eV.", "At 633 nm, by axis, ε is 6.4 + 19i across c and −0.92 + 19i along c. Depending on the polarisation, it reflects 48% across c and 53% along c, a contrast of 5 points.", "The absorption of a small sphere of it in water has no strong, clear peak between 0.5 and 5 eV, but rises to 44 μm² per μm³ by 5 eV. The sphere's plasmon needs ε₁ near −3.5 and a small ε₂.", "From 0.49 eV to 1.18 eV, ε₁ is negative for one polarisation and positive for another, and that is the widest of several such stretches. But to count as hyperbolic it has to be larger in size than ε₂ in both, and no such range is 0.05 eV wide. Within that stretch it comes nearest at 0.86 eV, where ε is 14 + 26i across c and −11 + 20i along c.", "The remaining notes are on the crystal's structure and ground state.", "The crystal lies 11 meV per atom above another structure of this formula, one built by analogy with a form of HfZnAl, in space group Imma."]}, "run_times": {"this_property": ["r²SCAN single point with independent-particle optics (3 atoms, 1,300 k-points, 37 bands, k·p interpolation between the k-points): 23 s on 4 vCPUs (AMD EPYC)."]}}